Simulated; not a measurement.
{"formula": "Ag12Ga3Sn", "space_group": "P4/mmm", "property": "optical response and colour of a metal", "method": {"name": "r²SCAN", "program": "dft", "known_error": "In our tests on 21 metals, its reflectance near 633 nm missed the measured one by 4 percentage points in the median, but by 19 to 28 in copper, TiN and AuAl₂, and in an earlier test by 38 in VN."}, "notes": ["The spectrum is that of independent particles, without local fields or spin–orbit coupling. The free electrons' damping isn't calculated, but taken as 0.1 eV. The transitions between bands are smeared by 0.1 eV, and their lifetimes, which would smooth peaks and dips, are left out.", "A reflectance is a flat surface's at normal incidence, and the colour is that of its mirror reflection in daylight. They and ε are means over polarisations. The film is free-standing and has that mean ε, and the sunlight is AM1.5G. The sphere is far smaller than the wavelength, and a value for a range is a mean over photon energy. The dip is the lowest clear local minimum from 390 to 750 nm, and its place is only rough.", "r²SCAN puts the filled d bands of Ag too high, so any transitions from them begin too low, in a true metal by some tenths of an eV.", "The lowest plasmon is taken as the first energy at which ε₁ rises through zero with an ε₂ under 2, or under 5 if that zero is sharp.", "The remaining notes are on the crystal's structure and ground state.", "r²SCAN puts grey tin, the reference for Sn, about 0.1 eV per atom too far below white tin, the metal (against the real difference in Mehl et al., arXiv:2010.07168). So a metal's formation energy can be about 0.1 eV too high for each Sn atom, as our fit to measured intermetallics also finds, with a wide scatter. That changes its energy above the hull only where elemental Sn is a competing phase."], "structure": {"cell": {"a": 4.133, "c": 16.342}, "sites": [["Ag", "1a", 0, 0, 0], ["Ag", "1b", 0, 0, 0.5], ["Ag", "2g", 0, 0, 0.2448], ["Ag", "4i", 0, 0.5, 0.1224], ["Ag", "4i", 0, 0.5, 0.3672], ["Ga", "1c", 0.5, 0.5, 0], ["Ga", "2h", 0.5, 0.5, 0.2459], ["Sn", "1d", 0.5, 0.5, 0.5]], "relaxed_in": "r²SCAN", "starting_structure": "a calculated one from the Alexandria database"}, "values": {"unscreened_plasma_energy_of_free_electrons_eV": 7.44, "least_unscreened_plasma_energy_over_polarisations_eV": 7.08, "polarisation_of_plasmon_and_onset": "none, as they are those of the mean ε", "lowest_plasmon_eV": null, "interband_onset_eV": null, "reflectance_percent": {"450 nm": 55, "550 nm": 86, "633 nm": 90, "650 nm": 90}, "permittivity_at_633_nm": {"ε1": -20, "ε2": 5.4}, "dip_in_reflectance": {"wavelength_nm": 440, "reflectance_percent": 53}, "interband_ε2": {"0.5 eV": 72, "0.75 eV": 33, "1 eV": 39, "1.25 eV": 23, "1.5 eV": 12, "2 eV": 4.3, "3 eV": 7.4, "5 eV": 3.8}, "plasmonic_quality_−ε1/ε2_at_633_nm": 3.8, "colour_CIELAB": {"L*": 94, "a*": -4, "b*": 21, "C*": 22}, "sunlight_absorbed_by_an_opaque_piece_percent": 16, "daylight_through_a_10_nm_film_percent": 45, "width_of_hyperbolic_range_eV": 0.0, "absorption_of_a_small_sphere_in_water_um2_per_um3": {"400 to 700 nm": 25, "700 to 1350 nm": 1.3}, "mean_interband_ε2_from_800_to_2500_nm": 32}, "ground_state": {"method": "r²SCAN", "program": "dft", "energy_above_hull_meV_per_atom": 45, "magnetic_order": "none"}, "notes_on_the_results": {"notes": ["The free electrons' plasma energy is 7.44 eV (7.6 across c and 7.1 along c). The mean ε₁ first rises through zero at 8.48 eV, but with an ε₂ of 2.1 that is too damped to count as a plasmon. With such a loss a zero counts only if its width is under a fifth of its energy, and this one's width is more than that energy. The mean ε has no plasmon up to 22 eV.", "Up to 8 eV, the mean ε₂ of the transitions between bands has a local peak of 7.4 at 3.0 eV. It is already over 1 at 0.3 eV, the lowest energy that is looked at, so no onset is given.", "Between 0.5 and 5 eV, a small sphere of it in water absorbs with its most prominent peak at 2.66 eV, where its cross-section for each volume is 50 μm² per μm³ and ε is −4.6 + 5.0i for the polarisation that absorbs most. By 5 eV that cross-section has risen further, to 110. The sphere's plasmon needs ε₁ near −3.5 and a small ε₂."]}, "run_times": {"this_property": ["r²SCAN single point with independent-particle optics (16 atoms, 256 k-points, 128-point k-mesh for the optics, 229 bands, k·p interpolation between the k-points): 7.2 min on 4 vCPUs (Intel Xeon)."]}}